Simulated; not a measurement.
{"formula": "ZrTe3", "space_group": "P2_1/m", "property": "lattice thermal conductivity", "of": {"temperature_K": 300}, "method": {"name": "the phonons' Boltzmann equation with three-phonon, four-phonon and isotope scattering but none by electrons, and wave-like tunnelling between branches, on forces from r²SCAN+rVV10", "program": "The DFT code, phono3py 4.13 and FourPhonon 1.3, with our own scripts for the force constants", "known_error": "In our test on six metals, against the lattice's part in published calculations that have the electrons' scattering, three came within 15% and three were about 2 to 4 times too high, and four carbides and nitrides that we checked for their high values were 4 to 9 times too high."}, "notes": ["The conductivity is a mean over directions, for the perfect lattice as it is at 0 K, whether or not that survives to this temperature.", "The force constants were fitted to the forces in 178 randomly displaced supercells, without the long-range forces of Born charges, which need a gap.", "Across weak bonds the value is the least sure: in three layered crystals, other random supercells moved it by 11 to 24%, and the ratio of the best direction to the worst by up to 37%.", "The strongest bonds set the cubic forces' share, which says little of a loosely held atom.", "The carriers' medians are weighted by the heat that each mode carries, and that of the free path needn't be the product of the other two. These medians follow whichever modes still carry the heat, so more scattering can raise them.", "The carriers' speed along a direction is only its part that way, and the figures that name no direction are of the mean.", "Branches are counted from the lowest at each wavevector.", "The phonons' mesh has 1,309 wavevectors, and a listed mode's share of the heat is that of all its equivalent wavevectors together. The modes nearest Γ also stand for the longer waves that the mesh misses, so their shares, and those of the lowest frequencies, depend on the mesh.", "Tunnelling between branches is in the conductivity, and is left out of the shares of the heat and of the medians. Tunnelling isn't calculated again for any figure in grains, with one isotope or without four-phonon scattering.", "The grains' walls are taken to scatter every phonon.", "The heat capacity and the diffusivity too are the vibrations' alone.", "The supercells' electrons are smeared by 0.2 eV, which weakens any anomaly that comes from the Fermi surface.", "Wavevectors q are in the reciprocal axes of the conventional cell.", "The values leave out spin–orbit coupling."], "caution": "Some of these results are doubtful; see the notes after them.", "structure": {"cell": {"a": 5.902, "b": 3.944, "c": 10.241, "beta": 97.89}, "sites": [["Zr", "2e", 0.2104, 0.25, 0.3332], ["Te", "2e", 0.0706, 0.25, 0.83], ["Te", "2e", 0.5941, 0.25, 0.8366], ["Te", "2e", 0.7365, 0.25, 0.4466]], "relaxed_in": "r²SCAN+rVV10", "starting_structure": "a measured one from the Crystallography Open Database"}, "values": {"conductivity_W_per_m_K": 4.0, "conductivity_by_axis_W_per_m_K": {"a": 4.5, "b": 6.6, "c": 0.91}, "principal_conductivities_W_per_m_K": [0.85, 4.5, 6.6], "isotopically_pure_conductivity_W_per_m_K": 4.1, "conductivity_in_100_nm_grains_W_per_m_K": 2.8, "lattice_thermal_diffusivity_mm2_per_s": 2.9, "isochoric_heat_capacity_MJ_per_m3_K": 1.36, "heat_carriers": {"median_free_path_nm": 37, "median_speed_km_per_s": 1.8, "median_lifetime_ps": 18, "percent_of_heat_capacity_that_carries_half_the_heat": 2.6}, "heat_carriers_along_the_best_direction": {"median_speed_km_per_s": 1.6, "median_lifetime_ps": 18, "percent_of_heat_capacity_that_carries_half_the_heat": 1.9}, "heat_carriers_along_the_worst_direction": {"median_speed_km_per_s": 1.1, "median_lifetime_ps": 58, "percent_of_heat_capacity_that_carries_half_the_heat": 0.12}, "frequency_below_which_heat_is_carried_cm-1": {"50%": 43, "90%": 88}, "percent_of_heat_by_frequency_cm-1": {"0 to 20": 16, "20 to 40": 30, "40 to 60": 28, "60 to 80": 12, "80 to 100": 6, "100 to 120": 3, "over 120": 5}, "percent_of_heat_by_branch": {"1": 27, "2": 23, "3": 21, "4": 7, "5": 3, "6": 2, "7 to 24": 16}, "modes_that_carry_the_most_heat": [{"branch": 3, "at": "q = (0, 1/17, 0)", "equivalent_wavevectors": 2, "frequency_cm-1": 18, "speed_km_per_s": 3.5, "lifetime_ps": 130, "percent_of_heat": 2.2}, {"branch": 1, "at": "q = (0, 1/17, 0)", "equivalent_wavevectors": 2, "frequency_cm-1": 7, "speed_km_per_s": 1.5, "lifetime_ps": 390, "percent_of_heat": 1.2}, {"branch": 3, "at": "q = (0, 1/17, 1/7)", "equivalent_wavevectors": 4, "frequency_cm-1": 21, "speed_km_per_s": 3.1, "lifetime_ps": 56, "percent_of_heat": 1.2}, {"branch": 2, "at": "q = (1/11, 0, 0)", "equivalent_wavevectors": 2, "frequency_cm-1": 8, "speed_km_per_s": 1.5, "lifetime_ps": 320, "percent_of_heat": 1.1}, {"branch": 2, "at": "q = (0, 1/17, 1/7)", "equivalent_wavevectors": 4, "frequency_cm-1": 13, "speed_km_per_s": 1.8, "lifetime_ps": 130, "percent_of_heat": 1.0}, {"branch": 3, "at": "q = (1/11, 1/17, 0)", "equivalent_wavevectors": 4, "frequency_cm-1": 24, "speed_km_per_s": 3.6, "lifetime_ps": 30, "percent_of_heat": 0.9}, {"branch": 3, "at": "q = (0, 0, 1/7)", "equivalent_wavevectors": 2, "frequency_cm-1": 12, "speed_km_per_s": 2.6, "lifetime_ps": 100, "percent_of_heat": 0.8}, {"branch": 3, "at": "q = (1/11, 1/17, −1/7)", "equivalent_wavevectors": 4, "frequency_cm-1": 25, "speed_km_per_s": 3.4, "lifetime_ps": 31, "percent_of_heat": 0.8}], "heat_capacity_weighted_anharmonic_linewidth_percent_of_frequency": 2.0, "cubic_forces_at_classical_thermal_displacements_percent_of_harmonic": 19, "four_phonon_percent_of_heat_carrying_phonons_scattering": 5, "tunnelling_percent_of_conductivity": 2}, "ground_state": {"method": "r²SCAN+rVV10", "program": "dft", "energy_above_hull_meV_per_atom": 0, "magnetic_order": "none"}, "notes_on_the_results": {"notes": ["Its phonons live so long that scattering by electrons, which is left out, may well dominate. So the conductivity may be several times too high, and fall too fast with temperature.", "The direction of the lowest principal value lies along the normal to a and b.", "In r²SCAN+rVV10 the crystal has no gap, or one of under 0.1 eV. Heat that electrons carry, which is most of a good metal's, is left out, and so is their scattering of phonons. In our test, InAs, InSb and black phosphorus, whose calculated gaps are under 0.1 eV, came within 13% of their measured conductivities. Cu, TiC and θ-TaN came within 15% of the lattice's part in published calculations that have that scattering, but W was 4 times as high. Al was about 2 to 3.5 times as high as published even without it. TiN, HfN, TaC and NbC, which were checked for their high values, were 4 to 9 times as high as published lattice parts.", "The conductivity would be 6% higher without four-phonon scattering, and 5% lower in the relaxation-time approximation.", "Our own correction for the longest sound waves, which phono3py's mesh samples poorly, gives 7% of the conductivity.", "A separate calculation of its harmonic spectrum, by frozen waves, found no imaginary mode at its own wavevectors."]}, "run_times": {"this_property": ["Drawing of randomly displaced supercells: 1 s on 4 vCPUs (AMD EPYC).", "r²SCAN+rVV10 single point, 182 runs: from 20 s (24 atoms, 36 k-points) to 1.7 min (40 atoms, 72 k-points) on 16 vCPUs, summing to 2.4 h.", "phono3py and FourPhonon, phonon Boltzmann transport with three-phonon scattering and randomly sampled four-phonon processes, after a fit of force constants to given forces (8 atoms, 1,309 three-phonon q-points): 3.5 min on 16 vCPUs (AMD EPYC).", "Together these used 40 vCPU-hours."]}}